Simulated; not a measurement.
{"material": "AlN with Zn on 8.33% of the cation sites and Ta on 4.17% of the cation sites, stress-free", "series": ["AlN with 4 X on cation sites and 2 Ta on cation sites, in a cell of 48 formula units, stress-free: the element X changes", "AlN with 4 Zn on cation sites and 2 X on cation sites, in a cell of 48 formula units, stress-free: the element X changes", "AlN with 2n Zn on cation sites and n Ta on cation sites, in a cell of 48 formula units, stress-free: the number n changes"], "method": "Plane-wave PAW DFT in our DFT code, with static nuclei, in a neutral periodic cell of 48 formula units, Al42Zn4Ta2N48. Structures were searched with the learned potential PET-MAD, which also proposed the steps, and relaxed on r²SCAN+rVV10's forces at the k-point (¼, ¼, ¼). Values in r²SCAN, PBEsol and LDA are each relaxed again in that functional, on its own lattice, and HSE06's are single points on the r²SCAN+rVV10 structures. Energies, gaps and charges are taken on four k-points that include Γ, after a search for lower electronic states, which also tries spin in the main method, and in the others if the gap is narrow. A gap is between the last filled and the first empty level there, a defect's included. The smooth cutoff is centred at 570 eV, or 510 eV in HSE06. The cell's size and c/a are free, and it keeps its hexagonal shape. The cations are in one fixed quasi-random arrangement. Coordinations are Hoppe's effective ones, with their weighted bond lengths. The dopants' and vacancies' sites aren't searched again in the reversed state, so it can differ in energy. Uniform reversal is a climbing elastic band on which the columns of atoms along c are held in step. The atoms are otherwise free. A barrier is its top over the starting state. That top wasn't tested for a second unstable direction, so a lower way may lie beside it. The polarisation is half the charge that a reversal moves along c, by Berry phases. Those phases, and the images' and the reversed state's energies, are at (¼, ¼, ¼). The steepest slope is the field along c at which the band's own path would run downhill throughout. Nothing is relaxed in a field, so it only estimates the intrinsic coercive field. Real films switch by nuclei and moving walls, at lower fields. The free path holds no atoms, and its barrier depends on the cell's size. It was searched with PET-MAD, on which its way between the saddles rests. The other methods have only the saddle that is highest in the main one.", "known_errors": ["The checks against measurements give mean differences, for r²SCAN+rVV10 unless another method is named. Our marks were set beforehand. A value's is in brackets, and changes between compositions or stresses have to be within 50% of their size, with 80% going the right way.", "The polarisation, against the remanent one of AlScN, AlBN, AlYN, AlGdN, GaScN and ZnMgO films: 7% off on 15 values (mark 10%); the changes are 37% off; 6 of 6 go the right way. This met our marks.", "The steepest slope of a uniform reversal's energy against its polarisation, in stress-free cells, against alloy films' coercive fields: 4.0 times as large on 9 values (mark 50%). This missed our marks. In clamped AlScN it's 6 times. Films switch by nuclei and moving walls.", "That slope's relative changes, against those of coercive fields: the changes are 39% off; 12 of 14 go the right way. This met our marks.", "Barriers have no measured values. Other dopants weren't checked, nor the effects of vacancies.", "VASP's r²SCAN+rVV10 differs by 1% on 6 barriers (of 228 meV per formula unit on average).", "In undoped crystals, on 24 barriers (of 409 meV per formula unit on average), the differences from the RPA are 3% for r²SCAN+rVV10, 4% for r²SCAN, 8% for PBEsol, 4% for LDA and 2% for HSE06.", "The free path is searched twice, the second time harder, and the lower sound one is kept. ", "Our DFT code warns that the Berry phases' mesh is coarse, but 2×2×4 k-points changed 7 polarisations by 0.2% at most.", "Another quasi-random arrangement of the dopants changed 12 uniform barriers by 4% on average, and 19 meV per formula unit at most."], "starting_state": {"r²SCAN+rVV10": {"a_A": 3.131, "c_A": 5.009, "c_over_a": 1.6, "mean_u": 0.3817, "least_and_most_buckling_of_a_column_A": [0.52, 0.63], "volume_per_cation_site_A3": 21.27, "by_element": {"Al": {"coordination": 4.0, "bond_A": 1.891, "bader_charge_e": 2.5}, "Zn": {"coordination": 4.0, "bond_A": 2.019, "bader_charge_e": 1.1}, "Ta": {"coordination": 3.9, "bond_A": 1.937, "bader_charge_e": 2.51}, "N": {"coordination": 3.9, "bond_A": 1.901, "bader_charge_e": -2.38}}}, "gap_eV": {"r²SCAN+rVV10": 3.18, "HSE06": 4.09}}, "uniform_reversal": {"by the layered hexagonal structure": {"motion": "Each buckled layer flattens, and buckles the other way.", "barrier_meV_per_formula_unit": {"r²SCAN+rVV10": 211.3, "r²SCAN": 220.8, "PBEsol": 179.8, "LDA": 179.0, "HSE06": 208.1}, "polarisation_uC_per_cm2": {"r²SCAN+rVV10": 132.3, "r²SCAN": 132.0, "PBEsol": 131.3, "LDA": 133.4}, "steepest_slope_as_a_field_there_and_back_MV_per_cm": {"r²SCAN+rVV10": [27.3, 27.5], "r²SCAN": [28.0, 28.2], "PBEsol": [23.5, 23.9], "LDA": [23.9, 24.2]}, "reversed_state's_energy_meV_per_formula_unit": {"r²SCAN+rVV10": 1.9, "r²SCAN": 1.9, "PBEsol": 1.7, "LDA": 1.7}, "r²SCAN+rVV10": {"anions'_mean_travel_against_the_cations_A": 1.185, "effective_charge_of_an_anion_over_that_travel_e": -2.96, "images": {"charge_switched_uC_per_cm2": [0.0, 8.4, 22.1, 42.4, 71.1, 108.4, 132.8, 157.8, 194.1, 222.6, 242.6, 256.0, 264.5], "energy_meV_per_formula_unit": [0.0, 15.8, 63.5, 131.0, 190.3, 211.1, 209.7, 211.5, 191.3, 132.7, 66.2, 18.4, 1.9], "largest_force_left_eV_per_A": 0.06}}, "top": {"r²SCAN+rVV10": {"a_A": 3.299, "c_A": 4.264, "c_over_a": 1.292, "mean_u": 0.5214, "least_and_most_buckling_of_a_column_A": [-0.1, -0.08], "volume_per_cation_site_A3": 20.1, "by_element": {"Al": {"coordination": 4.4, "bond_A": 1.936, "bader_charge_e": 2.52}, "Zn": {"coordination": 4.3, "bond_A": 2.047, "bader_charge_e": 1.16}, "Ta": {"coordination": 4.6, "bond_A": 1.987, "bader_charge_e": 2.56}, "N": {"coordination": 4.4, "bond_A": 1.945, "bader_charge_e": -2.41}}}, "gap_eV": {"r²SCAN+rVV10": 2.1, "HSE06": 2.92}}}}, "lowest_free_path_found": {"search": "PET-MAD relaxed 10 paths, towards 1 reversed state. The one that was kept, by its r²SCAN+rVV10 top, began as the route by the layered hexagonal structure, taken by single columns. It has 19 high summits in PET-MAD, of which r²SCAN+rVV10 refined 2.", "barrier_meV_per_formula_unit": {"r²SCAN+rVV10": 86.8, "r²SCAN": 83.0, "PBEsol": 84.5, "LDA": 88.0, "HSE06": 83.1}, "r²SCAN+rVV10": {"barrier_eV_per_cell": 4.17, "barrier_over_the_lowest_uniform_one": 0.41, "columns_at_the_top": {"under a fifth of the way": 13, "on their way": 1, "over four fifths of the way": 10}}, "top": {"r²SCAN+rVV10": {"a_A": 3.14, "c_A": 5.08, "c_over_a": 1.618, "mean_u": 0.4862, "least_and_most_buckling_of_a_column_A": [-0.65, 0.66], "volume_per_cation_site_A3": 21.69, "by_element": {"Al": {"coordination": 3.9, "bond_A": 1.887, "bader_charge_e": 2.5}, "Zn": {"coordination": 3.9, "bond_A": 2.016, "bader_charge_e": 1.11}, "Ta": {"coordination": 4.0, "bond_A": 1.934, "bader_charge_e": 2.52}, "N": {"coordination": 3.9, "bond_A": 1.897, "bader_charge_e": -2.38}}}, "gap_eV": {"r²SCAN+rVV10": 2.91, "HSE06": 3.76}}}, "changes": {"from": "AlN, stress-free", "the barrier to uniform reversal by the layered hexagonal structure, in meV per formula unit": {"r²SCAN+rVV10": -14.9, "r²SCAN": -14.0, "PBEsol": -14.7, "LDA": -15.1, "HSE06": -15.5, "methods_agree_on_the_sign": "yes"}, "the barrier on the lowest free path found, in meV per formula unit": {"r²SCAN+rVV10": -8.2, "r²SCAN": -8.4, "PBEsol": -8.0, "LDA": -8.0, "HSE06": -8.9, "methods_agree_on_the_sign": "yes"}, "the polarisation that reverses by the layered hexagonal structure, in μC/cm²": {"r²SCAN+rVV10": -2.7, "r²SCAN": -2.7, "PBEsol": -2.5, "LDA": -2.6, "methods_agree_on_the_sign": "yes"}}, "r²SCAN+rVV10_structure_at_the_top_by_the_layered_hexagonal_structure": {"cell_A": [[9.898, 0.0, 0.0], [0.0, 11.429, 0.0], [0.0, 0.0, 8.527]], "fractional_positions": {"Al": "0.0004 0.0015 0.9656; 0.1667 0.2487 0.9659; 0.0005 0.1666 0.2141; 0.1653 0.4151 0.2173; 0.9995 0.0021 0.4648; 0.1647 0.2493 0.4647; 0.9989 0.1673 0.7162; 0.1598 0.4121 0.7136; 0.9991 0.4979 0.9697; 0.1630 0.7544 0.9767; 0.0035 0.6650 0.2131; 0.1671 0.9204 0.2168; 0.9974 0.4981 0.4603; 0.1614 0.7527 0.4544; 0.9982 0.6625 0.7172; 0.1655 0.9214 0.7132; 0.3323 0.0022 0.9687; 0.4997 0.2483 0.9620; 0.3328 0.1674 0.2179; 0.4991 0.4110 0.2205; 0.5016 0.2472 0.4671; 0.3320 0.1651 0.7114; 0.3336 0.4929 0.9765; 0.5012 0.7566 0.9641; 0.3302 0.6642 0.2134; 0.4981 0.9232 0.2186; 0.5006 0.7559 0.4680; 0.5001 0.9249 0.7112; 0.6675 0.0006 0.9662; 0.8326 0.2487 0.9683; 0.6661 0.1654 0.2138; 0.6694 0.0014 0.4641; 0.8335 0.2496 0.4614; 0.6683 0.1661 0.7158; 0.8369 0.4144 0.7185; 0.6649 0.4945 0.9473; 0.8377 0.7539 0.9549; 0.8358 0.9212 0.2156; 0.6696 0.4946 0.4813; 0.8397 0.7544 0.4762; 0.6712 0.6685 0.7111; 0.8343 0.9212 0.7145", "Zn": "0.3309 0.0020 0.4616; 0.4969 0.4109 0.7059; 0.3333 0.4915 0.4562; 0.8361 0.4121 0.2106", "Ta": "0.3294 0.6648 0.7173; 0.6688 0.6657 0.2196", "N": "0.0010 0.0005 0.2249; 0.1652 0.2496 0.2250; 0.9995 0.1657 0.4765; 0.1567 0.4128 0.4771; 0.9990 0.0009 0.7272; 0.1651 0.2478 0.7272; 0.0000 0.1661 0.9755; 0.1641 0.4142 0.9763; 0.0071 0.5051 0.2228; 0.1675 0.7505 0.2217; 0.0006 0.6665 0.4774; 0.1562 0.9120 0.4767; 0.0009 0.5012 0.7298; 0.1603 0.7513 0.7307; 0.9987 0.6686 0.9748; 0.1635 0.9165 0.9757; 0.3322 0.0002 0.2110; 0.5006 0.2451 0.2245; 0.3318 0.1751 0.4747; 0.5103 0.4118 0.4590; 0.3322 0.9981 0.7386; 0.5004 0.2390 0.7265; 0.3322 0.1686 0.9771; 0.5034 0.4154 0.9876; 0.3316 0.5014 0.2103; 0.4945 0.7515 0.2264; 0.3327 0.6771 0.4774; 0.5092 0.9151 0.4751; 0.3214 0.4998 0.7418; 0.5061 0.7526 0.7262; 0.3355 0.6723 0.9745; 0.5027 0.9170 0.9774; 0.6678 0.9980 0.2246; 0.8332 0.2401 0.2248; 0.6685 0.1647 0.4757; 0.8345 0.4156 0.4876; 0.6688 0.9994 0.7272; 0.8334 0.2477 0.7271; 0.6670 0.1649 0.9758; 0.8309 0.4165 0.9615; 0.6622 0.5026 0.2293; 0.8413 0.7523 0.2295; 0.6681 0.6705 0.4752; 0.8346 0.9178 0.4748; 0.6723 0.5077 0.7212; 0.8347 0.7525 0.7226; 0.6682 0.6697 0.9754; 0.8343 0.9161 0.9772"}}, "run_times": ["one route's r²SCAN+rVV10 relaxations and elastic bands in our DFT code, with starts and steps from PET-MAD (96 atoms): 655 s on 8 vCPUs (Intel Xeon).", "a search for paths with PET-MAD, and its r²SCAN+rVV10 saddles in our DFT code, 2 runs (96 atoms): 3,604 to 3,660 s each on 16 vCPUs (AMD EPYC, Intel Xeon).", "r²SCAN+rVV10 single points in our DFT code, with a search for lower electronic states and Bader charges (96 atoms): 925 s on 8 vCPUs (Intel Xeon).", "the phases, bands and saddle relaxed again in r²SCAN, in our DFT code, with steps from PET-MAD (96 atoms): 486 s on 8 vCPUs (Intel Xeon).", "r²SCAN single points in our DFT code, with a search for lower electronic states (96 atoms): 300 s on 8 vCPUs (Intel Xeon).", "the phases, bands and saddle relaxed again in PBEsol, in our DFT code, with steps from PET-MAD (96 atoms): 858 s on 8 vCPUs (Intel Xeon).", "PBEsol single points in our DFT code, with a search for lower electronic states (96 atoms): 179 s on 8 vCPUs (Intel Xeon).", "the phases, bands and saddle relaxed again in LDA, in our DFT code, with steps from PET-MAD (96 atoms): 360 s on 8 vCPUs (Intel Xeon).", "LDA single points in our DFT code, with a search for lower electronic states (96 atoms): 68 s on 8 vCPUs (Intel Xeon).", "HSE06 single points in our DFT code, with a search for lower electronic states (96 atoms): 1,242 s on 16 vCPUs (Intel Xeon).", "r²SCAN+rVV10 single points in our DFT code, with a search for lower electronic states and Berry phases (96 atoms): 380 s on 8 vCPUs (AMD EPYC).", "r²SCAN single points in our DFT code, with a search for lower electronic states and Berry phases (96 atoms): 457 s on 8 vCPUs (Intel Xeon).", "PBEsol single points in our DFT code, with a search for lower electronic states and Berry phases (96 atoms): 544 s on 8 vCPUs (Intel Xeon).", "LDA single points in our DFT code, with a search for lower electronic states and Berry phases (96 atoms): 258 s on 8 vCPUs (Intel Xeon)."]}